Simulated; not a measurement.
{"formula": "Ca5Ge3O11", "space_group": "P-1", "property": "point defect", "of": {"defect": "interstitial O"}, "method": {"name": "HSE06 supercell at one k-point, with the atoms held where r²SCAN left them after a search in PBEsol, and corrected for its size", "program": "VASP 6.6.1, with our DFT code for the band gap and the permittivities, and pydefect 0.10.1 for the correction", "known_error": "This sort of defect wasn't checked systematically, but donors' levels deeper than 0.1 eV were 0.3 eV from measured ones on average, and anion vacancies' 0.5 eV."}, "notes": ["Charges from +2 to −2 were calculated, in a supercell of 114 atoms whose images lie 10.9 Å apart. There, at one mean-value k-point, away from Γ, VASP relaxed 16 defect structures with PBEsol, and then, with r²SCAN, the best at each charge that the defect held. A relaxation stops, often at its first step in the second functional, once it is predicted to gain under 4 meV more in the first or 8 meV in the second, and that gain is counted. One that runs out of steps may have up to 50 meV left. The size correction (after Kumagai and Oba) uses a static permittivity of 8.8 to 12.8 by axis.", "Each charge's spin was chosen at a k-point that splits degenerate levels, and in PBEsol unless another came close there, so a higher one may be the true one. Only its likeliest places were calculated, so a lower one may have been missed. Only the nearest neighbours are listed, so longer bonds may be left out.", "The remaining notes are on the crystal's structure and ground state.", "The gap in r²SCAN is typically 20 to 30% too narrow, by our tests."], "caution": "Some of these results are doubtful; see the notes after them.", "values": {"host_band_gap_eV": 5.19, "stable_charges": [1, 0, -1, -2], "transition_levels": [{"charges": "+1/0", "above_valence_band_eV": 0.75, "below_conduction_band_eV": 4.44}, {"charges": "0/-1", "above_valence_band_eV": 2.62, "below_conduction_band_eV": 2.57}, {"charges": "-1/-2", "above_valence_band_eV": 2.85, "below_conduction_band_eV": 2.35}]}, "structure": {"cell": {"a": 6.96, "b": 6.981, "c": 11.019, "alpha": 85.45, "beta": 84.47, "gamma": 77.53}, "sites": [["Ca", "2i", 0.0032, 0.0325, 0.2431], ["Ca", "2i", 0.0747, 0.4506, 0.7536], ["Ca", "2i", 0.2887, 0.7009, 0.0044], ["Ca", "2i", 0.318, 0.6743, 0.4931], ["Ca", "2i", 0.4596, 0.0947, 0.7681], ["Ge", "2i", 0.1939, 0.1828, 0.4636], ["Ge", "2i", 0.2059, 0.2142, 0.0159], ["Ge", "2i", 0.4542, 0.4263, 0.2675], ["O", "2i", 0.0107, 0.6859, 0.8946], ["O", "2i", 0.0251, 0.7118, 0.6051], ["O", "2i", 0.1319, 0.1533, 0.8766], ["O", "2i", 0.1645, 0.1579, 0.621], ["O", "2i", 0.248, 0.5779, 0.2117], ["O", "2i", 0.2834, 0.9664, 0.3873], ["O", "2i", 0.2924, 0.9941, 0.1025], ["O", "2i", 0.3658, 0.3414, 0.4237], ["O", "2i", 0.3742, 0.3612, 0.9633], ["O", "2i", 0.3991, 0.7788, 0.7956], ["O", "2i", 0.4085, 0.4274, 0.6696]], "relaxed_in": "r²SCAN", "starting_structure": "a measured one from the Crystallography Open Database"}, "ground_state": {"method": "r²SCAN", "program": "our DFT code", "energy_above_hull_meV_per_atom": 10, "magnetic_order": "none"}, "notes_on_the_results": {"notes": ["VASP then ran HSE06 on five of the defect's structures and on the perfect cell, with the atoms held. Those are the states that were stable in r²SCAN or might become so, and the hybrid hasn't tested any other charge. The valence-band top is the perfect cell's highest level, moved by r²SCAN's step from its k-point to the true top, and the gap of 5.2 eV is HSE06's by our DFT code.", "As the Fermi level rises through the gap, the defect's charge goes from +1 to 0, then −1, then −2. (+1/0) lies 0.75 eV above the valence-band top and 4.44 eV below the conduction-band bottom. (0/−1) lies 2.62 eV above the valence-band top and 2.57 eV below the conduction-band bottom. (−1/−2) lies 2.85 eV above the valence-band top and 2.35 eV below the conduction-band bottom.", "Counting from the valence-band top, the study from r²SCAN's energies, in the same gap, has (+1/0) at 0.70 eV; (0/−1) at 2.45 eV; (−1/−2) at 2.72 eV.", "At a charge of −2, it has 2 Ge at 1.84 to 2.10 Å and 2 Ca at 2.51 to 2.58 Å. At a charge of −1, with one unpaired electron and 77% of the atoms' spin on one O, it has 3 Ca at 2.24 to 2.32 Å and 2 O at 2.37 to 2.71 Å, and one O atom has moved 1.0 Å away from it. At a charge of 0, it has 1 O at 1.49 Å. At a charge of +1, with one unpaired electron and 94% of the atoms' spin on two O, it has 1 O at 1.36 Å, and one Ge atom has moved 0.9 Å away from it.", "At a charge of +2, HSE06 leaves a force of 1.9 eV/Å, net of any in the perfect cell, on an atom of a localised state that misses being stable by 0.34 eV, so that state might gain up to some tenths of an eV by relaxing.", "The charge −1 is stable by only 0.11 eV, which is within this method's error, so it may not be stable at all. In the study in r²SCAN, the last hole at a charge of +1 is bound hardly more deeply, if at all, than one that traps itself in the perfect crystal, which gains 1.06 eV with its self-interaction avoided. So it may belong or pass to the host, and that charge may not be stable. HSE06 often makes so wide a gap too narrow, by a few tenths of an eV or, in the widest, by over 2 eV, so levels may lie further from one edge or both than is given, and one just inside the true gap may be missed."]}, "run_times": {"this_property": ["Our DFT code, r²SCAN single point (38 atoms, 18 k-points): 9 s on 16 vCPUs (AMD EPYC).", "Our DFT code, HSE06 single point with band energies (38 atoms, 12 k-points, bands at 2 k-points): 4.3 min on 16 vCPUs (AMD EPYC).", "Our DFT code, r²SCAN single point with band energies (38 atoms, 48 k-points, bands at 4 k-points): 20 s on 16 vCPUs (AMD EPYC).", "Our DFT code, r²SCAN DFPT Γ-point phonons, permittivity and Born charges with their ground state (38 atoms, 18 k-points, further k-points of its own for the field's response): 2.5 min on 16 vCPUs (AMD EPYC).", "pydefect, finite-size charge corrections, 19 runs: 2 to 4 s each on 4 vCPUs, summing to 54 s.", "Its runs, timed or not, include those on the perfect crystal, and the semilocal search for the defect's structures."]}}